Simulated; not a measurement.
{"formula": "TiNiSb", "space_group": "F-43m", "property": "phonon spectrum", "method": {"name": "harmonic phonons by finite displacements in r²SCAN", "program": "The DFT code for the forces and phonopy 4.13 for the interpolation, with our own scripts for the force constants and sums", "known_error": "In our tests on crystals that r²SCAN makes magnetic metals, the highest optical frequency at Γ, without any longitudinal shift, was typically 4% from the measured one and at worst 19% (12 crystals), but it gave a stable ferromagnet (hcp Co) a large imaginary mode in two programs."}, "notes": ["The force constants are from frozen waves at 8 distinct wavevectors, on a superlattice that is at least 11 Å across.", "Its magnetic state has less symmetry than its space group, as has any distortion that comes with it, which can split modes, and where it makes two kinds of one named point, the softer is listed.", "The electrons are smeared by 0.15 eV, which weakens any anomaly that comes from the Fermi surface.", "The sums over the modes are given whether or not the crystal survives to each temperature, and leave out anharmonicity, thermal expansion, the electrons' part and the spins' part.", "The k-points can move a metal's low modes far: in our tests a denser mesh raised one by half in one metal, and made a large imaginary one real in another.", "The spectrum is that of this magnetic state, and weak moments that the real metal lacks could hide an instability.", "An instability that the Fermi surface causes between the calculated wavevectors could be missed, as could a weak one to a uniform strain.", "The Debye temperature is that of a Debye spectrum with the same mean frequency, and can lie far from the usual one, which rests on the sound waves.", "The dispersion's lines are in the reciprocal axes of the conventional cell, and run from Γ up to the wave that doubles the primitive cell. A point with * is interpolated, which is least sure for the lowest branches, and can make a real mode imaginary. The moments make some equivalent directions unlike. Each line is only one of those, and its indices don't say which.", "The values leave out spin–orbit coupling."], "caution": "The crystal's structure or ground state is in some doubt; see the notes after the results.", "values": {"has_imaginary_modes": false, "highest_frequency_cm-1": 253, "optical_frequencies_at_gamma_cm-1": [211, 211, 212, 224, 228, 228], "frequencies_at_zone_boundary_cm-1": {"X": [97, 97, 105, 120, 174, 174, 234, 252, 253], "L": [102, 103, 122, 177, 177, 182, 199, 227, 227]}, "dispersion_cm-1": {"(ζ, 0, 0)": {"ζ = 0": [0, 0, 0, 211, 211, 212, 224, 228, 228], "ζ = 1/4*": [39, 40, 75, 202, 203, 204, 218, 233, 235], "ζ = 1/2": [71, 72, 123, 175, 190, 190, 208, 243, 244], "ζ = 3/4*": [91, 91, 111, 148, 179, 179, 221, 250, 251], "ζ = 1": [97, 97, 105, 120, 174, 174, 234, 252, 253]}, "(ζ, ζ, 0)": {"ζ = 0": [0, 0, 0, 211, 211, 212, 224, 228, 228], "ζ = 1/4*": [53, 62, 100, 192, 195, 205, 224, 226, 238], "ζ = 1/2": [86, 100, 134, 152, 180, 195, 212, 225, 245], "ζ = 3/4*": [90, 106, 112, 148, 170, 177, 237, 241, 243], "ζ = 1": [97, 97, 105, 120, 174, 174, 234, 252, 253]}, "(ζ, ζ, ζ)": {"ζ = 0": [0, 0, 0, 211, 211, 212, 224, 228, 228], "ζ = 1/8*": [35, 39, 65, 200, 208, 208, 226, 228, 230], "ζ = 1/4*": [67, 72, 115, 178, 198, 199, 225, 228, 230], "ζ = 3/8*": [91, 94, 132, 169, 185, 185, 212, 227, 228], "ζ = 1/2": [102, 103, 122, 177, 177, 182, 199, 227, 227]}}, "density_of_states": {"bin_width_cm-1": 20, "percent_of_modes": [0, 0, 1, 3, 13, 9, 7, 6, 13, 12, 8, 17, 10]}, "mean_frequency_cm-1": 169, "mean_frequency_by_element_cm-1": {"Ti": 196, "Ni": 167, "Sb": 144}, "debye_temperature_of_the_mean_frequency_K": 324, "widest_gap_cm-1": 0, "zero_point_energy_meV_per_atom": 31.4, "vibrational_free_energy_meV_per_atom": {"50 K": 31, "100 K": 28, "200 K": 10, "298 K": -19, "600 K": -150, "1000 K": -383}, "vibrational_entropy_J_per_K_mol_atoms": {"50 K": 2.6, "100 K": 10.2, "200 K": 23.5, "298 K": 32.5, "600 K": 49.4, "1000 K": 62.0}, "isochoric_heat_capacity_J_per_K_mol_atoms": {"50 K": 6.3, "100 K": 15.6, "200 K": 21.9, "298 K": 23.5, "600 K": 24.6, "1000 K": 24.8}, "isochoric_specific_heat_at_298_K_J_per_g_K": 0.308, "mean_on_site_force_constant_N_per_m": {"Ti": 114, "Ni": 106, "Sb": 172}, "rms_displacement_along_one_axis_at_298_K_Å": {"Ti": 0.079, "Ni": 0.085, "Sb": 0.072}, "rms_displacement_along_one_axis_at_0_K_Å": {"Ti": 0.045, "Ni": 0.044, "Sb": 0.034}}, "structure": {"cell": {"a": 5.917}, "sites": [["Ti", "4a", 0, 0, 0], ["Ni", "4c", 0.25, 0.25, 0.25], ["Sb", "4b", 0.5, 0.5, 0.5]], "relaxed_in": "r²SCAN", "starting_structure": "a measured one from the Crystallography Open Database"}, "ground_state": {"method": "r²SCAN", "program": "dft", "energy_above_hull_meV_per_atom": 52, "magnetic_order": "antiferromagnetic"}, "notes_on_the_results": {"notes": ["The zone's boundary is listed only where a wave doubles the cell. The softest mode there has 70% of its kinetic energy on Sb, 20% on Ni and 10% on Ti, and moves the atoms mostly across the wavevector. Sb moves furthest.", "The spectrum has no gap wider than 6 cm⁻¹.", "The forces are those of its calculated antiferromagnetic order at 0 K.", "The remaining notes are on the crystal's structure and ground state.", "Learned potentials relaxed some other structures of this formula and put them higher, and DFT didn't calculate them, so one may still be lower.", "DFT often gives a metal weak moments that the real one lacks, so this one's may not be real."]}, "run_times": {"this_property": ["r²SCAN single point, 44 runs (spin-polarised): from 16 s (6 atoms, 1,728 k-points) to 4.8 min (24 atoms, 432 k-points) on 16 vCPUs (AMD EPYC), summing to 1.9 h.", "phonopy, phonon spectrum and thermal properties from given force constants (3 atoms): 2 s on 4 vCPUs (Intel Xeon).", "phonopy, phonon density of states from given force constants (3 atoms): 1 s on 4 vCPUs (AMD EPYC).", "phonopy, phonon dispersion from given force constants (3 atoms): 2 s on 4 vCPUs (AMD EPYC).", "Together these used 31 vCPU-hours."]}}